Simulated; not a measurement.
{"formula": "NH3BH3", "space_group": "Pmn2_1", "property": "effective masses", "method": {"name": "r²SCAN+rVV10 without spin–orbit coupling or phonons, as the bare bands' conductivity masses, averaged over each edge's carriers at 300 K", "program": "The DFT code and BoltzTraP2 26.3.1", "known_error": "We have no test on crystals of molecules, whose masses depend strongly on the functional, and whose real carriers often hop as small polarons."}, "notes": ["A carrier's mass is the harmonic mean over directions.", "The distance to the next band is the least at one k-point, among the states within 0.1 eV of the edge.", "Coordinates of k are in the reciprocal axes of the conventional cell.", "The remaining notes are on the crystal's structure and ground state.", "In a crystal of molecules, the gap in r²SCAN+rVV10 was typically 35 to 45% narrower than by G₀W₀ in our tests."], "values": {"electron_mass_mₑ": 0.89, "electron_masses_by_direction_mₑ": {"along a": 0.58, "along b": 1.1, "along c": 1.3}, "electron_density_of_states_mass_mₑ": 2.5, "effective_density_of_conduction_states_at_300_K_per_cm3": 9.8e+19, "conduction_bottom_at": "near k = (0, 0.09, 0.39)", "distance_to_the_next_conduction_band_eV": 0.0, "hole_mass_mₑ": 2.1, "hole_masses_by_direction_mₑ": {"along b": 1.3, "along a": 2.7, "along c": 3.5}, "hole_density_of_states_mass_mₑ": 2.1, "effective_density_of_valence_states_at_300_K_per_cm3": 7.9e+19, "valence_top_at": "Γ", "distance_to_the_next_valence_band_eV": 0.22}, "structure": {"cell": {"a": 5.518, "b": 4.501, "c": 4.902}, "sites": [["N", "2a", 0, 0.2482, 0], ["H", "2a", 0, 0.4724, 0.0273], ["H", "2a", 0, 0.8873, 0.6728], ["H", "4b", 0.1494, 0.1674, 0.0984], ["H", "4b", 0.1812, 0.2605, 0.5809], ["B", "2a", 0, 0.1587, 0.687]], "relaxed_in": "r²SCAN+rVV10", "starting_structure": "a measured one from the Crystallography Open Database"}, "ground_state": {"method": "r²SCAN+rVV10", "program": "dft", "energy_above_hull_meV_per_atom": 48, "magnetic_order": "none"}, "notes_on_the_results": {"notes": ["The remaining notes are on the crystal's structure and ground state.", "Its volume ends 7% smaller and its cell's b ends 8% shorter than in the measured structure from which it began. The calculation leaves out thermal and zero-point expansion."]}, "run_times": {"this_property": ["r²SCAN+rVV10 single point with band energies, 6 runs (16 atoms, 72 k-points): from 4 s (bands at 249 k-points) to 8 s (bands at 320 k-points) on 16 vCPUs, summing to 35 s.", "r²SCAN+rVV10 single point with band energies (16 atoms, 72 k-points, bands at 1 k-point): 7 s on 4 vCPUs (AMD EPYC).", "BoltzTraP2, band interpolation and Boltzmann transport (16 atoms, 4 bands, 677 irreducible k-points): 42 s on 4 vCPUs (AMD EPYC).", "Together these used 13 vCPU-minutes."]}}